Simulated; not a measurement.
{"formula": "CaMn2I6", "space_group": "P-31m", "property": "band gap and magnetic moments under pressure", "method": {"name": "r²SCAN+U+rVV10 (U = 1.7 eV on Mn), from cells of slightly less and more volume with the shape and atoms relaxed, at 0 K", "program": "dft", "known_error": "In our tests of r²SCAN on nine mostly stiff crystals without moments, the gap's dE/d ln V was on average 1.0 eV from the measured one and its dE/dP 7 meV per GPa, though a soft crystal's error per GPa can be many times that, and those tests say nothing of a magnet's slopes."}, "notes": ["Its molecules, chains or layers are only weakly bound to one another, so the modulus, and any slope per GPa, is rough.", "The slopes leave out spin–orbit coupling, which can change them.", "The remaining notes are on the crystal's structure and ground state.", "In our tests on five chlorides and bromides, the gap in r²SCAN with a U was up to 1.5 eV too narrow.", "With spin–orbit coupling a gap in r²SCAN+U+rVV10 is usually too narrow, so it needn't be nearer the real one than the gap without.", "r²SCAN+U+rVV10 can choose the wrong magnetic order, or give one to a crystal that really has none."], "caution": "The crystal's structure or ground state is in some doubt; see the notes after the results.", "structure": {"cell": {"a": 7.362, "c": 6.933}, "sites": [["Ca", "1a", 0, 0, 0], ["Mn", "2c", "1/3", "2/3", 0], ["I", "6k", 0.3513, 0, 0.2456]], "relaxed_in": "r²SCAN+U+rVV10 (U = 1.7 eV on Mn)", "starting_structure": "a guess, made by putting other elements into another crystal's structure, and relaxing or resizing it with learned potentials"}, "values": {"gap_slope_with_pressure_meV_per_GPa": -78.7, "gap_slope_with_log_volume_eV": 1.23, "least_direct_gap_slope_with_log_volume_eV": 1.05, "log_moment_slope_with_log_volume": 0.02, "hydrostatic_bulk_modulus_GPa": 15.6}, "ground_state": {"method": "r²SCAN+U+rVV10", "program": "dft", "energy_above_hull_meV_per_atom": 11, "band_gap_eV": 3.26, "band_gap_with_spin_orbit_eV": 3.03, "magnetic_order": "antiferromagnetic"}, "notes_on_the_results": {"notes": ["With 2% less and more volume (steps of 0.02 in ln V), and the shape and atoms relaxed, in the same magnetic order, the pressure changes by +0.34 and −0.28 GPa, which is a bulk modulus of 15.6 GPa. Each 1% of volume changes a by 0.20% and c by 0.61%.", "The r²SCAN+U+rVV10 gap changes by −25 meV when squeezed and by +24 meV when stretched, so dE/d ln V is 1.23 eV and dE/dP is −78.7 meV per GPa.", "The least direct gap changes by −22 meV when squeezed and by +20 meV when stretched, so its dE/d ln V is 1.05 eV and its dE/dP is −67.0 meV per GPa.", "The integral of the spin density's size, which is 1.11 μB per atom, changes by −0.04% when squeezed and by +0.04% when stretched, so d ln m/d ln V is 0.02.", "The remaining notes are on the crystal's structure and ground state.", "The ground state's band edges weren't searched for again with spin–orbit coupling, so its gap with that may be too wide."]}, "run_times": {"this_property": ["r²SCAN+U+rVV10 relaxation in a fixed cell, 5 runs (18 atoms, 75 k-points, spin-polarised): from 14 s (3 steps) to 23 s (1 step) on 16 vCPUs, summing to 88 s.", "r²SCAN+U+rVV10 single point with band energies, 3 runs (18 atoms, 75 k-points, spin-polarised): from 11 s (bands at 10 k-points) to 14 s (bands at 20 k-points) on 16 vCPUs (AMD EPYC), summing to 39 s.", "Together these used 34 vCPU-minutes."]}}